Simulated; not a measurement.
{"formula": "GaAlAs2", "space_group": "P-4m2", "property": "a dopant's or impurity's charge states, levels and formation energy", "of": {"defect": "interstitial B"}, "series": ["Guests between the atoms in GaAlAs2 (P-4m2)", "B between the atoms in different crystals"], "results": {"r²SCAN": {"method": {"name": "r²SCAN supercell at one k-point, searched from several starting structures in PBEsol, with more supplied afterwards, corrected for its size, and set against HSE06's band edges, with the energies of the states that are stable or nearly so from a larger supercell of 96 atoms at four k-points", "program": "VASP 6.6.1 for the supercells and the alignment of the band edges, and our DFT code for the host's permittivities, gap in HSE06 and competing phases, with our own scripts for the search, the relaxations and the size correction", "known_error": "As it's run here, against 10 measured levels of interstitials (all in Si or Ge), this method was 0.08 eV off on average, or 7% of the gap (18% at worst), where guessing mid-gap is 27% off. Any that it didn't find in the gap (2) count as at its edge. That passed our mark. The tests of the method as it's run here weren't blind: the calculation, and our rules for which values count, were refined after results on those cases had been seen, though nothing was fitted to them. Formation energies were checked only for 8 interstitial 3d metals in Si, and were 0.43 eV (16%) from measured ones on average, and mostly too low.", "formation_energies": "They are VASP's, all lowered by 0.02 eV, which is our DFT code's difference from it on single points at a charge of +1, each with its own elements. That is because VASP's PAW files here are lighter."}, "values": {"host_band_gap_in_HSE06_eV": 1.85, "stable_charges": [3, 1, 0, -1], "further_charges_may_be_stable": true, "transition_levels": [{"charges": "+3/+1", "above_valence_band_eV": 0.23, "below_conduction_band_eV": 1.61}, {"charges": "+1/0", "above_valence_band_eV": 1.13, "below_conduction_band_eV": 0.72}, {"charges": "0/-1", "above_valence_band_eV": 1.26, "below_conduction_band_eV": 0.58}], "formation_energy_with_fermi_level_at_valence_band_top_eV": {"+3": 2.76, "+2": 3.48, "+1": 3.23, "0": 4.35, "-1": 5.62, "-2": 7.55}, "formation_energy_with_fermi_level_in_mid_gap_eV": 4.15, "growth_for_these_energies": {"favours_the_defect": "most", "chemical_potentials_from_elements_at_0_K_eV": {"B": -0.09}, "in_equilibrium_with": ["elemental Ga", "solid B₆As from the Materials Project", "solid GaAs from the Materials Project"]}, "unpaired_electrons": {"+3": 0, "+1": 0, "0": 1, "-1": 0}, "capture_of_a_carrier": {"check_of_the_relaxation_energy": {"method": "r²SCAN in VASP, on its own structures, corrected for each cell's size", "in_the_first_supercell_at_one_k_point_eV": 0.07, "in_96_atoms_with_four_k_points_eV": 0.05}, "charge_before": 3, "captures": "electron", "zero_phonon_line_eV": 1.12, "relaxation_energy_eV": 0.07, "mean_phonon_energy_meV": null, "huang_rhys_factor": null, "classical_barrier_to_nonradiative_capture_eV": null, "emission_peak_if_radiative_eV": 1.06, "emission_width_at_300_K_eV": 0.14}}, "bader_charges": {"method": "Bader's partition of r²SCAN's density in our DFT code, on VASP's structures and spins, in units of e. They are usually much smaller than formal charges.", "by_the_cell's_charge": {"+3": {"guest": 0.27, "nearest_neighbours": [{"element": "As", "count": 4, "mean_charge": -1.05, "in_the_perfect_crystal": -1.45}]}, "+1": {"guest": 0.02, "nearest_neighbours": [{"element": "Ga", "count": 1, "mean_charge": 0.54, "in_the_perfect_crystal": 0.79}, {"element": "As", "count": 3, "mean_charge": -1.24, "in_the_perfect_crystal": -1.45}]}, "0": {"guest": -0.64, "nearest_neighbours": [{"element": "Ga", "count": 1, "mean_charge": 0.75, "in_the_perfect_crystal": 0.79}, {"element": "Al", "count": 1, "mean_charge": 2.12, "in_the_perfect_crystal": 2.11}, {"element": "As", "count": 1, "in_the_perfect_crystal": -1.45}]}, "−1": {"guest": -0.36, "nearest_neighbours": [{"element": "Ga", "count": 2, "mean_charge": 0.72, "in_the_perfect_crystal": 0.79}, {"element": "As", "count": 1, "mean_charge": -1.31, "in_the_perfect_crystal": -1.45}]}}}, "second_code": {"method": "Our DFT code repeated the stable states in r²SCAN as single points on VASP's structures and spins, with its own PAW files and its own energies of the elements. It then searched each for a lower electronic state, with the spin free and the atoms held. The structures, the band edges, any change in a larger supercell and any hydrogen-like estimate are taken from the first calculation, so those aren't checked.", "levels_above_valence_band": {"(+3/+1)": {"VASP_eV": 0.23, "dft_eV": 0.23, "difference_as_percent_of_the_gap": 0.2}, "(+1/0)": {"VASP_eV": 1.13, "dft_eV": 1.15, "difference_as_percent_of_the_gap": 1.0}, "(0/−1)": {"VASP_eV": 1.26, "dft_eV": 1.26, "difference_as_percent_of_the_gap": -0.2}}, "formation_energy_from_the_elements_in_mid_gap": {"VASP_eV": 4.07, "dft_eV": 4.06, "difference_as_percent": -0.4}, "search_by_charge": {"+3": "It found no state more than 0.05 eV lower.", "+1": "It found no state more than 0.05 eV lower.", "0": "It found no state more than 0.05 eV lower.", "−1": "It found no state more than 0.05 eV lower."}}, "g0w0": {"method": "Our DFT code ran G₀W₀ from r²SCAN, without spin–orbit coupling, on the host's own cell, with a k-mesh of 4×4×3, and on the defect's closed shells, with the supercell's 48 sites and one k-point. A closed shell's quasiparticle gives the level with the atoms held, and our own code corrects that for the cell's size, taking its charge as a point. VASP's energy of the relaxation that follows is added where an electron leaves, and subtracted where one arrives. A level that takes several electrons at once is the mean of its steps. These levels weren't converged in the cell's size or checked against measurements, and a d or f level can depend strongly on the functional from which G₀W₀ starts.", "host's_gap_eV": 2.04, "levels": {"(+3/+1)": {"r²SCAN's_level_as_percent_of_HSE06's_gap": 13, "no_value_in_G₀W₀": "Some of the charge went to a band."}, "(+1/0)": {"r²SCAN's_level_as_percent_of_HSE06's_gap": 61, "G₀W₀'s_level_above_its_valence_band_eV": 1.25, "as_percent_of_its_gap": 61, "steps": [{"from_charge": 1, "to_charge": 0, "G₀W₀'s_level_with_the_atoms_held_eV": 1.94, "r²SCAN's_relaxation_energy_eV": 0.72, "change_in_a_larger_supercell_eV": 0.04}]}, "(0/−1)": {"r²SCAN's_level_as_percent_of_HSE06's_gap": 69, "G₀W₀'s_level_above_its_valence_band_eV": 1.38, "as_percent_of_its_gap": 68, "steps": [{"from_charge": -1, "to_charge": 0, "G₀W₀'s_level_with_the_atoms_held_eV": 1.01, "r²SCAN's_relaxation_energy_eV": 0.24, "change_in_a_larger_supercell_eV": 0.13}]}}}}, "HSE06": {"method": {"name": "HSE06 supercell at one k-point, with the atoms relaxed from where r²SCAN left them after a search in PBEsol, and from the structures that were supplied afterwards, and corrected for its size, with r²SCAN's changes of energy in a larger supercell of 96 atoms at four k-points", "program": "Our DFT code, after the semilocal runs in VASP 6.6.1, with our own scripts for the search, the relaxations and the size correction", "known_error": "As it's run here, against 9 measured levels of interstitials (all in Si or Ge), this method was 0.13 eV off on average, or 12% of the gap (28% at worst), where guessing mid-gap is 26% off. Any that it didn't find in the gap (2) count as at its edge. That missed our pass mark, since it lacked over a fifth of the levels. It gave no value for 1 more. The tests of the method as it's run here weren't blind: the calculation, and our rules for which values count, were refined after results on those cases had been seen, though nothing was fitted to them."}, "values": {"host_band_gap_eV": 1.85, "stable_charges": [3, 1, -1], "further_charges_may_be_stable": true, "transition_levels": [{"charges": "+3/+1", "below_conduction_band_eV": 1.59}, {"charges": "+1/-1", "above_valence_band_eV": 1.29, "below_conduction_band_eV": 0.55}]}}, "DD-RSH-CAM": {"method": {"name": "DD-RSH-CAM supercell at one k-point, with the atoms relaxed from where r²SCAN left them after a search in PBEsol, and from the structures that were supplied afterwards, and corrected for its size, with r²SCAN's changes of energy in a larger supercell of 96 atoms at four k-points", "program": "Our DFT code, after the semilocal runs in VASP 6.6.1, with our own scripts for the search, the relaxations and the size correction", "known_error": "As it's run here, against 9 measured levels of interstitials (all in Si or Ge), this method was 0.23 eV off on average, or 20% of the gap (54% at worst), and mostly too high, where guessing mid-gap is 26% off. Any that it didn't find in the gap (2) count as at its edge. That missed our pass mark, since it lacked over a fifth of the levels. It gave no value for 1 more. The tests of the method as it's run here weren't blind: the calculation, and our rules for which values count, were refined after results on those cases had been seen, though nothing was fitted to them."}, "values": {"host_band_gap_eV": 2.01, "stable_charges": [3, 1, 0, -1, -2], "further_charges_may_be_stable": true, "transition_levels": [{"charges": "+3/+1", "above_valence_band_eV": 0.39, "below_conduction_band_eV": 1.62}, {"charges": "+1/0", "above_valence_band_eV": 1.35, "below_conduction_band_eV": 0.66}, {"charges": "0/-1", "above_valence_band_eV": 1.36, "below_conduction_band_eV": 0.65}, {"charges": "-1/-2", "above_valence_band_eV": 1.99, "below_conduction_band_eV": 0.03}], "capture_of_a_carrier": {"check_of_the_relaxation_energy": {"method": "r²SCAN in VASP, on its own structures, corrected for each cell's size", "in_the_first_supercell_at_one_k_point_eV": 0.64, "in_96_atoms_with_four_k_points_eV": 0.64}, "charge_before": 0, "captures": "hole", "zero_phonon_line_eV": 1.35, "relaxation_energy_eV": 0.84, "mean_phonon_energy_meV": null, "huang_rhys_factor": null, "classical_barrier_to_nonradiative_capture_eV": null, "emission_peak_if_radiative_eV": null, "emission_width_at_300_K_eV": null}}}}, "formation_energy_from_the_elements_in_mid_gap": {"about": "The guest comes from its element at 0 K, and any atom that it replaces returns to its own, so no compound limits their chemical potentials. The Fermi level is in the middle of HSE06's gap, and each method has its own lowest charge there. The elements have r²SCAN's structures and magnetic orders in each method, but for weak moments and moves worth under 0.05 eV, and any change that r²SCAN found in a larger supercell is added in each, except as the notes on HSE06 say. Unless it's noted otherwise, the r²SCAN and rev-vdW-DF2 values are VASP's, shifted by our DFT code's difference from it on single points in r²SCAN. The HSE06 value comes from the same code and supercells as its levels, with no dispersion forces. The rev-vdW-DF2 value comes from single points in VASP on r²SCAN's structures and spins, at each charge within 0.5 eV of the lowest in r²SCAN. HSE06's and rev-vdW-DF2's formation energies haven't been checked against measurements.", "r²SCAN": {"program": "VASP, shifted towards our DFT code", "charge": 1, "energy_eV": 4.06}, "HSE06": {"program": "our DFT code", "charge": 1, "energy_eV": 4.01, "by_charge_with_fermi_level_at_valence_band_top_eV": {"+3": 2.56, "+1": 3.08, "−1": 5.67}}, "rev-vdW-DF2": {"program": "VASP, shifted towards our DFT code", "charge": 1, "energy_eV": 3.67}, "agreement": {"on_the_sign": "they agree", "spread_eV": 0.39, "spread_as_percent_of_the_mean_size": 10}}, "explaining_quantities": {"about": "These are for the first supercell, and the charges that came out stable, except those whose energy is only an estimate. Each functional relaxes from the last one's structure, and stops once it's predicted to gain under 8 meV more (16 in r²SCAN, after its first step), so distances may be a few hundredths of an Å off its own minimum, or still the last one's. One k-point can split bonds that should be equal, by as much as 6% for a soft centre in a narrow gap, and so a splitting of that size doesn't show a real distortion. A guest's move off its site may be false too. Orbitals are Kohn–Sham ones at the supercell's one k-point, which misses the band edges, and count from that functional's own valence-band top with no correction for the cell's charge, so they aren't transition levels. The nearest atoms needn't all be bonded.", "host_band_edges_on_r²SCAN's_structure_with_the_mean_potentials_aligned": {"r²SCAN": {"valence_band_top_eV": 0.0, "conduction_band_bottom_eV": 1.45}, "HSE06": {"valence_band_top_eV": -0.2, "conduction_band_bottom_eV": 1.65}}, "host_static_permittivity_in_r²SCAN_principal_values": [11.8, 11.8, 11.8], "r²SCAN": {"moments_and_shares": "within VASP's atomic spheres", "by_charge": {"+3": {"nearest_atoms_Å": {"As": [2.13, 2.15, 2.21, 2.22]}, "largest_move_of_a_host_atom_Å": 2.87, "the_cell's_moment_μB": 0, "highest_filled_orbital": {"eV": -0.22, "percent_on_the_guest": 1}, "lowest_empty_orbital": {"eV": 1.15, "percent_on_the_guest": 2}}, "+1": {"nearest_atoms_Å": {"Ga": [1.97], "As": [2.11, 2.14, 2.14]}, "largest_move_of_a_host_atom_Å": 1.37, "the_cell's_moment_μB": 0, "highest_filled_orbital": {"eV": -0.11, "percent_on_the_guest": 3}, "lowest_empty_orbital": {"eV": 1.73, "percent_on_the_guest": 1}}, "0": {"nearest_atoms_Å": {"As": [1.91], "Ga": [2.03], "Al": [2.24, 3.03]}, "largest_move_of_a_host_atom_Å": 1.2, "the_cell's_moment_μB": 1, "moment_on_the_guest_μB": 0.18, "highest_filled_orbital": {"eV": 0.48, "percent_on_the_guest": 22}, "lowest_empty_orbital": {"eV": 1.2, "percent_on_the_guest": 24}}, "-1": {"nearest_atoms_Å": {"As": [1.95], "Ga": [2.04, 2.05], "Al": [3.21]}, "largest_move_of_a_host_atom_Å": 1.25, "the_cell's_moment_μB": 0, "highest_filled_orbital": {"eV": 0.66, "percent_on_the_guest": 10}, "lowest_empty_orbital": {"eV": 1.97, "percent_on_the_guest": 34}}}}, "HSE06": {"moments_and_shares": "Hirshfeld's and Voronoi's, in our DFT code", "by_charge": {"+3": {"nearest_atoms_Å": {"As": [2.13, 2.14, 2.2, 2.21]}, "largest_move_of_a_host_atom_Å": 2.87, "the_cell's_moment_μB": 0, "highest_filled_orbital": {"eV": -0.25, "percent_on_the_guest": 1}, "lowest_empty_orbital": {"eV": 1.51, "percent_on_the_guest": 1}}, "+1": {"nearest_atoms_Å": {"Ga": [1.96], "As": [2.11, 2.14, 2.14]}, "largest_move_of_a_host_atom_Å": 1.36, "the_cell's_moment_μB": 0, "highest_filled_orbital": {"eV": -0.14, "percent_on_the_guest": 3}, "lowest_empty_orbital": {"eV": 2.08, "percent_on_the_guest": 2}}, "-1": {"nearest_atoms_Å": {"As": [1.95], "Ga": [2.04, 2.05], "Al": [3.23]}, "largest_move_of_a_host_atom_Å": 1.25, "the_cell's_moment_μB": 0, "highest_filled_orbital": {"eV": 0.62, "percent_on_the_guest": 10}, "lowest_empty_orbital": {"eV": 2.36, "percent_on_the_guest": 30}}}}, "DD-RSH-CAM": {"moments_and_shares": "Hirshfeld's and Voronoi's, in our DFT code", "by_charge": {"+3": {"nearest_atoms_Å": {"As": [2.13, 2.14, 2.2, 2.21]}, "largest_move_of_a_host_atom_Å": 2.86, "the_cell's_moment_μB": 0, "highest_filled_orbital": {"eV": -0.25, "percent_on_the_guest": 1}, "lowest_empty_orbital": {"eV": 1.58, "percent_on_the_guest": 2}}, "+1": {"nearest_atoms_Å": {"Ga": [1.97], "As": [2.11, 2.14, 2.14]}, "largest_move_of_a_host_atom_Å": 1.37, "the_cell's_moment_μB": 0, "highest_filled_orbital": {"eV": -0.12, "percent_on_the_guest": 3}, "lowest_empty_orbital": {"eV": 2.15, "percent_on_the_guest": 2}}, "0": {"nearest_atoms_Å": {"As": [1.92], "Ga": [2.05], "Al": [2.24, 2.99]}, "largest_move_of_a_host_atom_Å": 1.26, "the_cell's_moment_μB": 1, "moment_on_the_guest_μB": 0.25, "highest_filled_orbital": {"eV": 0.52, "percent_on_the_guest": 20}, "lowest_empty_orbital": {"eV": 1.64, "percent_on_the_guest": 22}}, "-1": {"nearest_atoms_Å": {"As": [1.95], "Ga": [2.04, 2.06], "Al": [3.23]}, "largest_move_of_a_host_atom_Å": 1.26, "the_cell's_moment_μB": 0, "highest_filled_orbital": {"eV": 0.65, "percent_on_the_guest": 10}, "lowest_empty_orbital": {"eV": 2.44, "percent_on_the_guest": 29}}, "-2": {"nearest_atoms_Å": {"As": [1.99], "Ga": [2.02], "Al": [2.08, 2.17]}, "largest_move_of_a_host_atom_Å": 1.44, "the_cell's_moment_μB": 1, "moment_on_the_guest_μB": 0.19, "highest_filled_orbital": {"eV": 1.0, "percent_on_the_guest": 18}, "lowest_empty_orbital": {"eV": 2.07, "percent_on_the_guest": 15}}}}}, "structure": {"host": {"relaxed_in": "r²SCAN", "relaxed_by": "our DFT code", "cell": {"a": 4.014, "c": 5.669}, "sites": [["Ga", "1a", 0, 0, 0], ["Al", "1c", 0.5, 0.5, 0.5], ["As", "2g", 0, 0.5, 0.2507]], "starting_structure": "an ordered model of a disordered alloy, made by putting other elements into a structure from the Materials Project or the Crystallography Open Database and relaxing it with the learned potential PET-OMat"}, "defect_in_r²SCAN": {"supercell_vectors_Å": [[-4.014, -8.028, -5.669], [4.014, -8.028, 5.669], [-8.028, 4.014, 5.669]], "the_16_nearest_atoms_from_the_guest_by_charge_Å": {"+3": [["As", 0.03, 1.75, 1.22], ["As", -1.74, -0.04, -1.26], ["As", 0.0, -1.83, 1.24], ["As", 1.82, -0.01, -1.26], ["Al", 2.1, -2.11, -0.01], ["Ga", -1.92, 1.9, 2.76], ["Ga", -1.9, 1.93, -2.76], ["Al", -3.88, -0.02, 0.01], ["Ga", 2.0, 1.89, 2.76], ["Ga", -1.91, -2.02, -2.77], ["Al", 0.07, 3.92, 0.0], ["Ga", 2.03, -2.01, 2.91], ["Ga", 2.01, -2.03, -2.92], ["Ga", -2.03, -2.09, 2.89], ["Al", 4.11, 0.01, -0.02], ["Al", -0.05, -4.12, -0.04]], "+1": [["Ga", 0.05, -1.61, 1.12], ["As", 0.0, 1.43, 1.56], ["As", -1.84, -0.39, -1.03], ["As", 1.81, -0.34, -1.1], ["Ga", 0.08, 3.54, 0.38], ["Al", -2.01, 1.55, -2.52], ["Al", 2.0, 1.61, -2.56], ["Al", 1.98, 1.45, 3.08], ["Ga", 3.9, -0.48, 0.29], ["Al", 1.91, -2.43, -2.46], ["Al", -1.99, 1.47, 3.09], ["Al", -1.98, -2.48, -2.41], ["Ga", -3.95, -0.45, 0.36], ["As", -1.95, 3.46, -0.96], ["As", -0.05, -3.47, 2.36], ["As", -0.03, 1.54, -3.94]], "0": [["As", 0.51, 1.77, 0.51], ["Ga", 0.32, -1.44, -1.39], ["Al", -1.63, 0.54, 1.44], ["Al", 2.51, 0.74, 1.53], ["As", 0.4, -3.38, 0.06], ["Ga", 0.46, 2.99, -1.61], ["As", -1.64, -1.37, -2.85], ["As", -1.63, -1.4, 2.91], ["As", -3.63, 0.65, 0.01], ["As", 2.37, -1.34, -2.79], ["As", 2.38, -1.31, 2.84], ["Al", -1.61, -3.38, 1.45], ["Ga", -3.62, -1.35, -1.4], ["As", -1.65, 2.61, 2.84], ["As", -1.62, 2.68, -2.83], ["Al", 2.4, -3.33, 1.45]], "-1": [["As", -0.13, 0.75, 1.79], ["Ga", -0.06, -1.91, -0.7], ["Ga", 0.04, 1.83, -0.93], ["Al", 2.03, 0.02, 2.49], ["Al", -2.22, -0.08, 2.51], ["As", 1.98, -2.04, -2.08], ["As", -2.09, 2.0, -2.13], ["As", -2.08, -2.08, -2.1], ["As", 2.1, 2.04, -2.2], ["As", 0.0, 3.83, 0.73], ["As", -0.04, -3.89, 0.83], ["As", 3.88, 0.03, 0.88], ["Al", 2.02, -0.04, -3.48], ["Al", -2.08, -0.05, -3.45], ["As", -4.01, -0.06, 0.82], ["Ga", 3.86, -1.97, -0.51]]}}}, "notes": {"on all the methods": ["Charges from +3 to −2 were calculated, in a supercell of 48 atoms whose images lie 10.6 Å apart. There, at one mean-value k-point, away from Γ, VASP relaxed 160 defect structures with PBEsol, and then, with r²SCAN, the best at each charge that the defect held. A relaxation stops, often at its first step in the second functional, once it is predicted to gain under 4 meV more in the first or 8 meV in the second (16 after its first step), and that gain is counted. One that runs out of steps may have up to 50 meV left. The size correction (after Kumagai and Oba) uses a static permittivity of 11.8. Of the structures in PBEsol, 72 began from random places, at charges of +3, +2, +1, 0, −1 and −2, and five of these came to no usable end. Where PBEsol left other forms near the best there, the lowest few were relaxed in r²SCAN too. Last, eleven in PBEsol began from the best structure of a nearby charge, which led to a lower state at a charge of 0. That stage, with its finds carried to nearby charges, lowered the first supercell's own state by 0.19 eV at 0 and 0.16 eV at −1. Since the first supercell's size can decide between close structures, three more of them, at charges of +1 and 0, were relaxed in r²SCAN in a larger one too. No clearly lower state came of that. After all that, one more structure was supplied, since other runs of ours suggested a lower state or a further stable charge. At +3 there was one that we had reached by relaxations, at this charge or others, from a starting structure with the guest in a host atom's place and that atom beside it. That one was relaxed in r²SCAN in the first supercell and, if it was sound there, in the larger one, which decides. That lowered r²SCAN's own state by 0.55 eV at +3. Each form that we had reached so was also tried in PBEsol at any nearby charge where it seemed promising, and only the best were supplied.", "But for what was supplied, only its likeliest places and some random ones were calculated, so a lower one may have been missed.", "A guest that takes a host atom's site, and leaves that atom between the others, can count as this defect too, but the search often misses such forms. The values aren't compared with those of the two as separate defects, which may cost less.", "At a charge of +3 it has in effect taken one Al's site in the first supercell, so the atom without a site is the host's.", "Only the nearest neighbours are listed, so longer bonds may be left out.", "Every value leaves out spin–orbit coupling, which in r²SCAN narrows the host's gap by 0.10 eV (7%).", "The host was relaxed with its symmetry kept. On a coarser k-mesh that both codes took, VASP's gap with the supercell's PAW files differs from our DFT code's in HSE06 by −0.003 eV (−0.2%), and in DD-RSH-CAM by −0.003 eV (−0.2%).", "DD-RSH-CAM's share of exact exchange comes from the electronic permittivity in r²SCAN, and wasn't made self-consistent. Fitted to the screening in the random-phase approximation on r²SCAN's bands, its inverse range is 1.20 Å⁻¹.", "The search can still miss a lower structure. In 91 settled defects of a random sample, twelve further random starting structures at each charge that they held lowered the least energy at some Fermi level by over 0.1 eV in 11, in r²SCAN's first supercell. The median of those falls was 0.4 eV (17% of the gap), and the largest 1.9 eV. Counting unstable charges too, 27 of 424 states fell by over 0.1 eV. This record's values include no such further random structures.", "At a charge of 0 and −1, the search's last stage replaced its earlier state, for a gain of under 0.5 eV. That earlier state could still be the lower in a larger supercell or a hybrid.", "To scale any error here, 0.1 eV is 5.4% of this crystal's gap in HSE06. The tests and other runs of ours that the methods' notes cite mostly used earlier builds of the programs."], "on r²SCAN": ["Aligned by the mean electrostatic potential, HSE06's valence-band top lies 0.20 eV below r²SCAN's, and its conduction-band bottom 0.19 eV above r²SCAN's, whose gap is 1.45 eV with the supercell's settings. Unless it is said below, a deep level stays put while those edges move, so its depth changes by that edge's shift.", "With r²SCAN, VASP also relaxed the states that are stable or nearly so in a larger supercell, of 96 atoms whose images lie 13.9 Å apart, and corrected them likewise. That changed their energies by +0.03 eV at +3, +0.02 eV at +2, −0.04 eV at +1, −0.06 eV at 0, +0.12 eV at −1 and +0.04 eV at −2. In that cell they and the perfect crystal were last relaxed with four k-points in place of one, which by itself changed their energies by up to 0.14 eV. The results include those changes, while the structures and the relaxation that follows a capture are the first cell's. Any other charge takes the change of the nearest one that was repeated. Counting from the valence-band top, the first cell alone gave (+3/+1) at 0.27 eV; (+1/−1) at 1.11 eV. A still larger cell might move (0/−1) by up to as much again, either way. For the charge 0 the larger cell seems to have fallen into a lower form. Relaxed again in r²SCAN from HSE06's structure, the first cell reaches a like one, 0.05 eV below its earlier state. So at that charge r²SCAN's structure, orbitals and any capture are that form's, as are any single points on it, while its energy is still the larger cell's.", "The level (+3/+1) takes more than one electron at once (negative U), and there the charge +2 lies 0.49 eV higher.", "At a charge of +3, it has 4 As at 2.13 to 2.22 Å, and one Al atom has moved 2.9 Å away from it. At a charge of +1, it has 1 Ga at 1.97 Å and 3 As at 2.11 to 2.14 Å, and one Ga atom has moved 1.4 Å away from it. At a charge of 0, with one unpaired electron and 56% of the atoms' spin on one B and one As, it has 1 As at 1.91 Å, 1 Ga at 2.03 Å and 1 Al at 2.24 Å, and one As atom has moved 1.2 Å away from it. At a charge of −1, it has 1 As at 1.95 Å and 2 Ga at 2.05 Å, and one As atom has moved 1.3 Å away from it.", "These energies put the crystal 4 meV per atom above its competing phases of other formulas, which is within the functional's error, so it is taken as level with them, which narrows the chemical potentials' range or fixes them. From its element at 0 K, whatever else that would form, it costs 0.09 eV less.", "At a charge of +3 the defect can capture an electron from the conduction-band bottom, which frees 1.12 eV. The atoms then rearrange, by 18.0 amu^½ Å in mass-weighted distance, and give 0.07 eV to phonons, so the emission peaks at 1.06 eV. An atom moves by 1.5 Å or more, even to the nearest copy of the final structure. They relax too little within the cell for the phonons' energy to be told from noise, but by a classical estimate the band is 0.14 eV wide at half its height at 300 K. As it came, that energy is 25 meV, for a Huang–Rhys factor of 2.7, which is only for information. Any error in HSE06's gap passes into these energies. This capture is at the level (+3/+2), 0.72 eV above the valence-band top and 1.12 eV below the conduction-band bottom. That isn't among the levels above, since the state at a charge of +2 misses being stable by 0.49 eV where it comes nearest. In that state, with one unpaired electron and 40% of the atoms' spin on one B, it has 3 As at 2.13 to 2.16 Å. One pair of parabolas doesn't describe so long a move, so the phonons' energy, the Huang–Rhys factor and the barrier can't be trusted. With so little relaxation the barrier can't be told from noise either. In our tests of an earlier version of this method in GaN, emission peaks were 0.15 to 0.9 eV too low, or 4 to 26% of its gap. The guest has a host atom's site at a charge of +3 but not at +2, so the zero-phonon line and any relaxation energy include that rearrangement, which a capture may not bring about.", "That near the valence-band top, and at so high a charge, (+3/+1) may not lie in the gap at all, given the error of the correction for the cell's size. The study stops at a charge of −2, though the defect may have room for more electrons. So a level may be missing, and the formation energy too high where the Fermi level is high. Runs beyond it were made, but some didn't settle or moved atoms too far out for this cell.", "The charge 0 is stable by only 0.07 eV, which is within this method's error, so it may not be stable at all.", "The chemical potentials rest on energies at 0 K in r²SCAN, by our DFT code, of the elements, the host and any competing phases, each relaxed within its symmetry and searched for lower magnetic states in small cells. Those phases were picked from lists of known and predicted crystals by earlier calculations and learned potentials' estimates, so one may have been missed. Unmeasured cells that seem to be only the host with a little of the guest weren't counted."], "on HSE06": ["Our DFT code then relaxed the perfect cell and seven of the defect's structures in HSE06, on the same lattice. The perfect cell's atoms hardly moved. The valence-band top and the gap of 1.85 eV are HSE06's by our DFT code for the crystal's own cell, whose atoms were relaxed likewise, but on a k-mesh and with its symmetry kept. That hardly changed the gap.", "At each structure's end our DFT code searched for a lower electronic state, with the net spin free. The atoms were held in that search, so it can miss a state that is lower only once they have moved. For the states that count it found none more than 0.03 eV lower.", "Last, this hybrid relaxed the defect straight from each supplied structure. At +3 that gave the state that counts, whose gain on relaxing is from there.", "With r²SCAN, VASP also relaxed the states that are stable or nearly so in a larger supercell, of 96 atoms whose images lie 13.9 Å apart, and corrected them likewise. That changed their energies by +0.03 eV at +3, +0.02 eV at +2, −0.04 eV at +1, −0.06 eV at 0, +0.12 eV at −1 and +0.04 eV at −2. In that cell they and the perfect crystal were last relaxed with four k-points in place of one, which by itself changed their energies by up to 0.14 eV. HSE06 wasn't run in that cell, and its energies at those charges are given the same changes. A still larger cell might move a level by up to as much again, either way. Any other charge takes the change of the nearest one that was repeated. An exception is a charge of 0, where HSE06's energy is changed by −0.01 eV instead. There the larger cell seems to have fallen into a lower form that HSE06's cell already has, and whose gain would otherwise count twice. Relaxed in r²SCAN from HSE06's structure, and corrected likewise, the first cell too ends below its earlier energy, by at least the part that is left out.", "As the Fermi level rises through the gap, the defect's charge goes from +3 to +1, then −1. (+3/+1) lies 0.26 eV above the valence-band top and 1.59 eV below the conduction-band bottom. It takes more than one electron at once (negative U), and there the charge +2 lies 0.67 eV higher. (+1/−1) lies 1.29 eV above the valence-band top and 0.55 eV below the conduction-band bottom. It takes more than one electron at once, but there the charge 0 lies 0.05 eV higher, so near that a negative U isn't shown.", "Counting from the valence-band top, the study from r²SCAN's energies, in the same gap, has (+3/+1) at 0.23 eV; (+1/0) at 1.13 eV; (0/−1) at 1.26 eV.", "At a charge of +3, it has 4 As at 2.13 to 2.21 Å, and one Al atom has moved 2.9 Å away from it. At a charge of +1, it has 1 Ga at 1.96 Å and 3 As at 2.11 to 2.14 Å, and one Ga atom has moved 1.4 Å away from it. At a charge of −1, it has 1 As at 1.95 Å and 2 Ga at 2.04 Å, and one As atom has moved 1.3 Å away from it.", "The defect's own relaxation in HSE06 gained 0.00 eV at +3, 0.01 eV at +2, 0.01 eV at +1, 0.06 eV at 0, 0.01 eV at −1 and 0.01 eV at −2.", "The following capture's numbers are only for information, and aren't settled, since one of its two states isn't counted as stable. At a charge of −1 the defect can capture a hole from the valence-band top, which frees 1.25 eV. The atoms then move, by 9.9 amu^½ Å in mass-weighted distance, and give 0.26 eV to phonons, so the emission peaks at 0.98 eV. Of that relaxation, 0.03 eV is the correction for the cell's size, mostly for the ions' polarisation beyond it. The motion and its forces are only those within the cell. By the forces that set off that motion, the phonons' mean energy is 40 meV, and so the Huang–Rhys factor is 6.6. That makes the band 0.24 eV wide at half its height in the cold, and 0.30 eV at 300 K. The two states' parabolas cross 0.91 eV up, which is the classical barrier to capture without light. Any error in HSE06's gap passes into these energies. This capture is at the level (0/−1), 1.25 eV above the valence-band top and 0.60 eV below the conduction-band bottom. That isn't among the levels above, since the state at a charge of 0 misses being stable by 0.05 eV where it comes nearest. In that state, with one unpaired electron and 45% of the atoms' spin on one B and one As, it has 1 As at 1.91 Å, 1 Ga at 2.03 Å and 1 Al at 2.25 Å, and one As atom has moved 1.2 Å away from it.", "That near the valence-band top, and at so high a charge, (+3/+1) may not lie in the gap at all, given the error of the correction for the cell's size. The study stops at a charge of −2, though the defect may have room for more electrons. So a level may be missing where the Fermi level is high. Runs beyond it were made, but some didn't settle or moved atoms too far out for this cell."], "on DD-RSH-CAM": ["Our DFT code then relaxed the perfect cell and seven of the defect's structures in DD-RSH-CAM, on the same lattice. The perfect cell's atoms moved by up to 0.01 Å, which gained 0.01 eV, and the defect's structures were given the same moves beforehand. The valence-band top and the gap of 2.01 eV are DD-RSH-CAM's by our DFT code for the crystal's own cell, whose atoms were relaxed likewise, but on a k-mesh and with its symmetry kept. That narrowed the gap by 0.01 eV. DD-RSH-CAM's share of exact exchange falls from 100% at short range to 10% at long range, which is the inverse of the crystal's electronic permittivity, and is half way between at 0.4 Å.", "At each structure's end our DFT code searched for a lower electronic state, with the net spin free. The atoms were held in that search, so it can miss a state that is lower only once they have moved. For the states that count it found none more than 0.03 eV lower.", "Last, this hybrid relaxed the defect straight from each supplied structure. At +3 that gave the state that counts, whose gain on relaxing is from there.", "With r²SCAN, VASP also relaxed the states that are stable or nearly so in a larger supercell, of 96 atoms whose images lie 13.9 Å apart, and corrected them likewise. That changed their energies by +0.03 eV at +3, +0.02 eV at +2, −0.04 eV at +1, −0.06 eV at 0, +0.12 eV at −1 and +0.04 eV at −2. In that cell they and the perfect crystal were last relaxed with four k-points in place of one, which by itself changed their energies by up to 0.14 eV. DD-RSH-CAM wasn't run in that cell, and its energies at those charges are given the same changes. A still larger cell might move a level by up to as much again, either way. Any other charge takes the change of the nearest one that was repeated.", "As the Fermi level rises through the gap, the defect's charge goes from +3 to +1, then 0, then −1, then −2. (+3/+1) lies 0.39 eV above the valence-band top and 1.62 eV below the conduction-band bottom. It takes more than one electron at once (negative U), and there the charge +2 lies 0.61 eV higher. (+1/0) lies 1.35 eV above the valence-band top and 0.66 eV below the conduction-band bottom. (0/−1) lies 1.36 eV above the valence-band top and 0.65 eV below the conduction-band bottom. (−1/−2) lies 1.99 eV above the valence-band top and 0.03 eV below the conduction-band bottom.", "Counting from the valence-band top, the study from r²SCAN's energies, in HSE06's gap of 1.8 eV, has (+3/+1) at 0.23 eV; (+1/0) at 1.13 eV; (0/−1) at 1.26 eV. That puts (+3/+1) 1.61 eV, (+1/0) 0.72 eV and (0/−1) 0.58 eV below HSE06's conduction-band bottom.", "At a charge of +3, it has 4 As at 2.13 to 2.21 Å, and one Al atom has moved 2.9 Å away from it. At a charge of +1, it has 1 Ga at 1.97 Å and 3 As at 2.11 to 2.14 Å, and one Ga atom has moved 1.4 Å away from it. At a charge of 0, with one unpaired electron and 45% of the atoms' spin on one B and one As, it has 1 As at 1.92 Å, 1 Ga at 2.05 Å and 1 Al at 2.24 Å, and one As atom has moved 1.3 Å away from it. At a charge of −1, it has 1 As at 1.95 Å and 2 Ga at 2.05 Å, and one As atom has moved 1.3 Å away from it. At a charge of −2, with one unpaired electron and 45% of the atoms' spin on one As and one B, it has 1 As at 1.99 Å, 1 Ga at 2.02 Å and 2 Al at 2.08 to 2.17 Å, and one As atom has moved 1.4 Å away from it.", "The defect's own relaxation in DD-RSH-CAM gained 0.01 eV at +3, 0.00 eV at +2, 0.01 eV at +1, 0.08 eV at 0, 0.01 eV at −1 and 0.02 eV at −2.", "At a charge of 0 the defect can capture a hole from the valence-band top, which frees 1.35 eV. The atoms then rearrange, by 16.0 amu^½ Å in mass-weighted distance, and give 0.84 eV to phonons, so the emission peaks at 0.51 eV. Of that relaxation, 0.02 eV is the correction for the cell's size, mostly for the ions' polarisation beyond it. The motion and its forces are only those within the cell. An atom moves by 1.5 Å or more, even to the nearest copy of the final structure. Any error in DD-RSH-CAM's gap passes into these energies. So this capture's relaxation may include a step from one well to another, which one pair of parabolas doesn't describe, and no phonon energy, Huang–Rhys factor, barrier or width is given. The two charges' structures weren't found in matching places and orientations, and copies that are alike in the crystal can differ in energy in this supercell at its one k-point. So the final state was relaxed again from its copy nearest the initial structure, and ended 0.06 eV lower. The relaxation above is to the state as first found, and is unsure by at least that difference, which is 7% of it. By these energies so much of what the capture frees goes to phonons that it would hardly give light, so its peak is only for information. This hybrid's light, as it's calculated here, wasn't checked against measurement.", "That near the conduction-band bottom, and at so high a charge, (−1/−2) may not lie in the gap at all, given the error of the correction for the cell's size. The study stops at a charge of −2, though the defect may have room for more electrons. So a level may be missing where the Fermi level is high. Runs beyond it were made, but some didn't settle or moved atoms too far out for this cell.", "The charge 0 is stable by only 0.01 eV, which is within this method's error, so it may not be stable at all."]}, "run_times": ["HSE06 single point, with a search for lower states, in our DFT code, 2 runs (48 to 49 atoms): 164 to 179 s each on 8 vCPUs (AMD EPYC, Intel Xeon).", "HSE06 relaxation, with a search for lower states, in our DFT code, 7 runs (48 to 49 atoms): 97 to 444 s each on 8 vCPUs (AMD EPYC, Intel Xeon).", "HSE06 band edges of the host in our DFT code (4 atoms): 5 s on 16 vCPUs (AMD EPYC).", "HSE06 relaxation of the host's own cell in our DFT code (4 atoms): 9 s on 8 vCPUs (AMD EPYC).", "HSE06 band edges of the host in our DFT code (4 atoms): 15 s on 8 vCPUs (Intel Xeon).", "DD-RSH-CAM single point, with a search for lower states, in our DFT code, 2 runs (48 to 49 atoms): 102 to 206 s each on 8 vCPUs (Intel Xeon).", "DD-RSH-CAM relaxation, with a search for lower states, in our DFT code, 8 runs (48 to 49 atoms): 151 to 755 s each on 8 vCPUs (AMD EPYC).", "DD-RSH-CAM band edges of the host in our DFT code (4 atoms): 6 s on 16 vCPUs (AMD EPYC).", "DD-RSH-CAM relaxation of the host's own cell in our DFT code (4 atoms): 11 s on 8 vCPUs (AMD EPYC).", "DD-RSH-CAM band edges of the host in our DFT code (4 atoms): 22 s on 8 vCPUs (Intel Xeon).", "HSE06 relaxation, with a search for lower states, in our DFT code (49 atoms): 13 s on one H100.", "DD-RSH-CAM relaxation, with a search for lower states, in our DFT code (49 atoms): 18 s on one H100.", "HSE06 single point of a reference in our DFT code (12 atoms): 18 s on 8 vCPUs (AMD EPYC).", "r²SCAN single point, with a search for lower states, in our DFT code, 5 runs (48 to 49 atoms): 41 to 99 s each on 8 vCPUs (AMD EPYC, AMD EPYC 9755, Intel Xeon).", "r²SCAN single point of a reference in our DFT code (12 atoms): 3 s on 8 vCPUs (AMD EPYC).", "G₀W₀ of the host in our DFT code (4 atoms): 7 s on 16 vCPUs (AMD EPYC).", "G₀W₀ of a doped supercell in our DFT code, 3 runs (49 atoms): 86 to 131 s each on 16 vCPUs (AMD EPYC 9755, Intel Xeon)."]}